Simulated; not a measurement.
{"formula": "MgCoF6", "space_group": "R-3", "property": "Bader charges", "method": {"name": "r²SCAN+U (U = 2.3 eV on Co), with Bader's analysis of the density", "program": "our DFT code", "known_error": "In our tests on over 100 crystals, our DFT code's and VASP's mean charges of an element differed by 0.01 e in the median, and by about 0.3 e at most, in perchlorates, where our DFT code's match a calculation with all the electrons."}, "notes": ["A Bader charge is not an oxidation state: in a salt it's usually smaller, and in an alloy it also counts how the atoms share the space.", "Our own script averages the atoms' charges, and gives any maximum of the density on a bond between two like atoms of a non-metal or metalloid to those atoms.", "The remaining notes are on the crystal's structure and ground state.", "In our tests on five chlorides and bromides, the gap in r²SCAN with a U was up to 1.5 eV too narrow. We have tested no fluoride, whose gap may be several eV too narrow.", "r²SCAN+U can choose the wrong magnetic order, or give one to a crystal that really has none."], "caution": "The crystal's structure or ground state is in some doubt; see the notes after the results.", "values": {"mean_charges_e": {"Mg": 1.81, "Co": 2.05, "F": -0.64}, "mean_basin_volumes_Å3": {"Mg": 4.6, "Co": 6.1, "F": 13.1}}, "structure": {"cell": {"a": 4.889, "c": 12.969}, "sites": [["Mg", "3a", 0, 0, 0], ["Co", "3b", 0, 0, 0.5], ["F", "18f", 0.0223, 0.382, 0.2456]], "relaxed_in": "r²SCAN+U (U = 2.3 eV on Co)", "starting_structure": "a calculated one from the Materials Project"}, "ground_state": {"method": "r²SCAN+U", "program": "our DFT code", "energy_above_hull_meV_per_atom": 0, "magnetic_order": "antiferromagnetic", "kind_of_order_is_decided_in_this_method": false}, "notes_on_the_results": {"notes": ["The remaining notes are on the crystal's structure and ground state.", "The magnetic order is undecided, since the lowest states are too close to rank with confidence.", "The gap depends on the order: in r²SCAN+U and on the same k-points, another state, with a net moment of 1.0 μB per formula unit, has a gap that is 0.16 eV narrower."]}, "run_times": {"this_property": ["Our DFT code, r²SCAN+U single point with Bader charges (16 atoms, 216 k-points, spin-polarised): 31 s on 16 vCPUs (AMD EPYC)."]}}